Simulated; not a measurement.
{"property": "binding energies and charge levels of a defect pair", "host": "4H-SiC", "formula": "SiC", "space_group": "P6_3mc", "defect": "As on a site of Si next to As on a site of Si", "symbol": "As_Si–As_Si", "method": "The defects' values and the gaps are calculated by DFT, and not measured. The main ones are the hybrid HSE06's, with r²SCAN's beside them where those were obtained. The program is the DFT code, a plane-wave PAW code, at 420 eV, with one mean-value k-point in each supercell. In every functional the cell is held at r²SCAN's lattice, and the host's sites and the distances between them are r²SCAN's. At each charge r²SCAN relaxed many starts in the small cell (sites, bonds made or broken, spins and random moves), and the best of those in the main cell. HSE06 then relaxed the best few at the charges that might be stable, with further starts where a carrier might settle on one atom. In the main cell the lowest states' energies add r²SCAN's change from that k-point to a 2×2×2 mesh. Charged cells have Kumagai and Oba's correction (Phys. Rev. B 89, 195205), by our own code, with the static permittivity. Band edges are the perfect crystal's in the same functional, a hybrid's from a coarse mesh plus r²SCAN's change to a fine one, and they aren't shifted to the measured gap. As a check of the size, r²SCAN's lowest structures were relaxed again in the large cell. There is no spin–orbit coupling, dispersion term or vibrational energy. Each run's spin is collinear and fixed. Open shells with no net spin were tried only on dangling bonds in a covalent crystal, or where some moments had turned over by themselves. Holes on separate anions were mostly tried only with parallel spins, so their net spin is undecided.", "known_error": "Against 60 measured levels of pairs, most of them in Si and none a deep one in an oxide, this method's HSE06 missed by 0.09 eV on average and by at most 0.42, so close levels or spins may be in the wrong order, and 14 of the 60 came out metastable or at or beyond a band's edge. Against 18 measured binding energies HSE06 missed by 0.21 eV on average and by at most 0.74, nearly always binding too strongly. Other functionals' values weren't checked against measurements. Levels in wide-gap oxides and nitrides are probably less sure, since they move with the share of exact exchange. The large cell moved about 95% of r²SCAN's levels and bindings by 0.09 eV or less, though it tends to move a layered host's further. Searching 61 defects again, with three times the random moves, found a lower state in HSE06 for 5 of them, by 0.2 to 0.5 eV, and at 7 of 183 stable charges.", "definitions": "The two parts are nearest neighbours of their kinds of site, and an interstitial lies beside its partner or on an atom beside it. A binding energy is the separate parts' energy less the pair's, so it's positive where they attract. At a fixed charge the parts share it in the cheapest way that their counted states allow, which may leave a hole (h⁺) or an electron (e⁻) to the crystal. At a given Fermi level each has its own stable charge, and electrons come and go at that level. A neutral defect is the lowest of its neutral state and its charged ones with their carriers given to the crystal, at the band's edge or self-trapped. Each charge has the lowest sites, shape and spin that were found for it, so a level may join states on unlike sites. Levels are thermodynamic. Stable charges, structures and unlabelled values are HSE06's. A level at or just beyond an edge is of a localised state, and may lie inside the real gap, above all where HSE06's is too narrow. Another functional's values are for the same charges, from its own valence band, and may lie outside its own gap. They're left out where no such state was obtained in it, or its lowest isn't counted. A state isn't counted if a carrier has over 30% of its weight spread on the far half of the atoms, so shallow, hydrogen-like levels are missing, and such a donor or acceptor shows as charged across the gap. Nor is one in which the host breaks down at an extreme charge, by joining its anions with more holes than the parts bring or by further atoms leaving their sites, though most that have a milder charge's shape do count, as do most pairs with v_O at +2. Such states weren't searched in full. A state's energy is its cell's less the perfect cell's, with its electrons exchanged at the valence band's top and no reservoir for its atoms. Its nearest atoms are in Å from its middle. An atom's moment is the spin in its share of the cell, which can be a neighbour's dangling bond's. A small v is a vacancy.", "notes_with_values_in_HSE06_unless_they_name_another_method": ["Some of these results are doubtful; see the notes after them."], "band_gap_eV": {"HSE06": 3.14, "r2SCAN": 2.6}, "binding_energies": {"at_fixed_charge": [{"reaction": "As_Si(+1) + As_Si(+1) → As_Si–As_Si(+2)", "binding_eV": {"HSE06": -0.48, "r2SCAN": -0.47, "r2SCAN_in_the_large_cell": -0.46}}, {"reaction": "As_Si(+1) + As_Si(+1) + 2 e⁻ → As_Si–As_Si(0)", "binding_eV": {"HSE06": -0.19}}], "by_fermi_level_in_HSE06": [{"fermi_level": "the valence band's top", "reaction": "As_Si(+1) + As_Si(+1) → As_Si–As_Si(+2)", "binding_eV": {"HSE06": -0.48}}, {"fermi_level": "mid-gap", "reaction": "As_Si(+1) + As_Si(+1) → As_Si–As_Si(+2)", "binding_eV": {"HSE06": -0.48}}, {"fermi_level": "the conduction band's bottom", "reaction": "As_Si(+1) + As_Si(+1) + 2 e⁻ → As_Si–As_Si(0)", "binding_eV": {"HSE06": -0.19}}], "between_neutral_defects_in_HSE06": {"binding_eV": {"HSE06": -0.19}, "with_their_carriers_in_the_crystal": ["As_Si(+1)"]}, "further_apart_in_r2SCAN": {"charge": 2, "about": "Some pairings beyond nearest neighbours, on the nearest pair's kinds of site, each relaxed once at its spin, with no search. A negative energy means that it's bound more strongly.", "pairings": [{"sites_apart_Å": 4.36, "energy_above_the_nearest_pair_eV": {"r2SCAN": -0.16}}, {"sites_apart_Å": 4.36, "energy_above_the_nearest_pair_eV": {"r2SCAN": -0.15}}, {"sites_apart_Å": 4.36, "energy_above_the_nearest_pair_eV": {"r2SCAN": -0.14}}]}}, "stable_charges_in_HSE06": [2, 0], "charge_transition_levels": [{"transition": "(+2/0)", "above_valence_band_eV": {"HSE06": 3.0}, "below_conduction_band_in_HSE06_eV": 0.14}], "parts_alone": {"As_Si": {"stable_charges_in_HSE06": [1], "charge_transition_levels": []}}, "states": [{"method": "HSE06, with r²SCAN's change to the finer mesh in its energy", "charge": 2, "stable_for_fermi_levels_eV": [0.0, 3.0], "net_spin_μB": 0, "structure": "One As lies on a 4-fold site of Si, with 4 C at 1.91 to 1.93 Å. One As lies on a 4-fold site of Si, with 4 C at 1.91 to 1.95 Å. Those two atoms are 3.14 Å apart.", "energy_eV": {"HSE06": -8440.022}, "of_which_Kumagai_Oba_correction_eV": 0.931, "nearest_atoms": ["As 0.78 -0.45 1.28", "As -0.78 0.45 -1.28", "C 0.76 -0.44 3.19", "C 2.33 0.47 0.63", "C 0.76 -2.25 0.63", "C -2.35 -0.46 -1.90", "C -0.78 2.26 -1.90", "C 0.79 -0.46 -1.89", "C -0.80 0.46 0.67"]}, {"method": "HSE06, with r²SCAN's change to the finer mesh in its energy", "charge": 0, "stable_for_fermi_levels_eV": [3.0, 3.14], "net_spin_μB": 0, "structure": "One As lies 0.57 Å from a 4-fold site of Si, with 3 C at 1.91 to 1.92 Å and 3 Si at 2.63 Å. One As lies on a 4-fold site of Si, with 4 C at 1.87 to 1.94 Å. Those two atoms are 3.54 Å apart.", "energy_eV": {"HSE06": -8434.026}, "of_which_Kumagai_Oba_correction_eV": 0, "nearest_atoms": ["As 0.75 0.43 -1.54", "As -0.75 -0.43 1.54", "C 0.79 0.45 0.97", "C 2.41 -0.52 -1.61", "C 0.75 2.35 -1.62", "C -0.91 -0.52 -1.60", "C -2.35 0.45 0.92", "C -0.78 -2.26 0.92", "C -0.80 -0.46 3.48", "Si -0.76 -0.44 -3.51", "Si 2.26 -0.44 -3.51", "Si 0.75 2.18 -3.51"], "next_state_found": {"method": "HSE06, with r²SCAN's change to the finer mesh in its energy", "higher_by_eV": {"HSE06": 0.05}, "net_spin_μB": 0, "structure": "One As lies on a 4-fold site of Si, with 4 C at 1.86 to 1.94 Å. One As lies 0.58 Å from a 4-fold site of Si, with 3 C at 1.91 Å and 3 Si at 2.60 to 2.63 Å. Those two atoms are 3.55 Å apart."}}], "search": {"charges_tried": [-2, -1, 0, 1, 2, 3, 4], "r2SCAN_relaxations_in_the_small_cell": 316, "r2SCAN_relaxations_in_the_main_cell": 24, "HSE06_relaxations": 11}, "host_crystal": {"lattice": "relaxed in r²SCAN", "primitive_cell_Å": ["3.0775 0.0000 0.0000", "-1.5388 2.6652 0.0000", "0.0000 0.0000 10.0765"], "atoms_Å": ["Si 0.0000 0.0000 10.0762", "Si 0.0000 0.0000 5.0380", "Si 0.0000 1.7768 2.5194", "Si 1.5388 0.8884 7.5577", "C 0.0000 0.0000 1.8885", "C 0.0000 0.0000 6.9268", "C 0.0000 1.7768 4.4143", "C 1.5388 0.8884 9.4526"], "static_permittivity_in_r2SCAN_xx_yy_zz": [9.7, 9.7, 10.4], "supercells": {"small": {"atoms": 96, "nearest_image_Å": 10.7}, "main": {"atoms": 160, "nearest_image_Å": 12.3, "matrix": [[0, 4, 0], [2, -1, -1], [-5, -2, 0]], "k_point": [0.188, 0.145, 0.25]}, "large": {"atoms": 320, "nearest_image_Å": 15.9}}}, "notes_on_the_results": {"notes_with_values_in_HSE06_unless_they_name_another_method": ["As_Si–As_Si(+1) has a state whose carrier is too diffuse for this cell (32% of it is on the far half of the atoms), which isn't counted. As the cell gives it, it would be stable by up to 0.17 eV, so a level near that band may be missing.", "As_Si–As_Si(0) has a state whose carrier is too diffuse for this cell (35% of it is on the far half of the atoms), which isn't counted. As the cell gives it, it would be stable by up to 0.08 eV, so a level near that band may be missing."]}, "run_times": ["search of many r²SCAN relaxations, four at a time, in the small cell, 9 runs (96 atoms): 444 to 1,045 s each on 16 vCPUs (AMD EPYC).", "r²SCAN relaxation, in the main cell, 32 runs: 26 to 93 s each on 8 vCPUs (AMD EPYC).", "HSE06 band edges, in the primitive cell (8 atoms): 8 s on 32 vCPUs (AMD EPYC).", "r²SCAN band edges, in the primitive cell, 2 runs (8 atoms): 6 to 10 s each on 32 vCPUs (AMD EPYC).", "HSE06 relaxation, in the main cell, 12 runs: 5 to 9 s each on one H100.", "r²SCAN single point, in the main cell on 2×2×2 k-points, 29 runs: 31 to 106 s each on 16 vCPUs (AMD EPYC, Intel Xeon).", "r²SCAN single point, in the main cell, 9 runs: 18 to 44 s each on 8 vCPUs (AMD EPYC).", "r²SCAN relaxation, in the large cell: 31 s on 32 vCPUs (AMD EPYC).", "r²SCAN relaxation, in the large cell, 3 runs: 5 to 6 s each on one H100."]}